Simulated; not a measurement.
{"fragment": "Ir(cod)", "formula": "IrC8H12", "abbreviations": {"cod": "1,5-cyclooctadiene, C8H12"}, "face": "Ir(211)", "about": "Part of a network of reactions for the thermal atomic layer deposition of Ir on itself. The slab was cut from the crystal at rev-vdW-DF2's lattice (a = 3.859 Å), and is 8.5 Å thick, with its lowest 50% of atoms held. It has (111) terraces three atoms wide, between (100) steps. In rev-vdW-DF2's tests of this slab with Cl, CO and an adatom, a finer k-mesh than the energies' moved an energy of adsorption by up to 0.008 eV (0.4%), a wider cell (where the site was the same) by 0.009 eV (0.5%), and more held layers by 0.02 eV (1.2%), where the percentages are of those energies' mean size.", "method": "Plane-wave PAW DFT. rev-vdW-DF2 made the structures and vibrations, from starts that learned potentials proposed, and r²SCAN+rVV10, optB88-vdW and RPBE are single points on those structures. optB88-vdW is close kin to rev-vdW-DF2, so their agreement shows little, and RPBE has no dispersion, so it binds large fragments too weakly. A star marks what is adsorbed. Each fragment is alone in its cell on a clean face, where a film that grows is crowded and rough. Energies are electronic, with no zero-point energy unless they say so. The slab is Ir72, with its lowest 36 atoms held, in a cell of 1.09 nm² by 27.5 Å, with a dipole correction. Its k-mesh is 2×2 shifted for structures and 3×3 shifted for energies, which are extrapolated from a Gaussian smearing of 0.2 eV. Each energy had a search for lower electronic states. rev-vdW-DF2's also tested for a magnet, and the other methods have spin only where it found one. Free molecules and solids were relaxed in rev-vdW-DF2 too, in cells and meshes of their own, and each method has one cutoff for them and the slab. Atoms count as bonded within 1.22 times the sum of their covalent radii plus 0.1 Å, and hollows of different stacking aren't told apart. Wavenumbers are with the slab held still, so by the reduced mass the stretch of a bond to one of its atoms is too low, by up to about half where that atom is much the lighter.", "search": "The learned potential PET-MAD relaxed 112 starts, which were made by docking it at random sites. It then tried 96 changes to the lowest. Another learned potential relaxed 144 more starts. DFT relaxed 5 of the proposed structures.", "known_errors": ["Against 9 binding energies of H, O and small molecules on Ru, Rh and Ir, derived from measurements, the mean absolute error was 0.33 eV (29% of the mean size) in rev-vdW-DF2, 0.49 (43%) in r²SCAN+rVV10, 0.33 (29%) in optB88-vdW and 0.29 (25%) in RPBE. In rev-vdW-DF2, all of them were too strong. RPBE's error is mostly that of NH₃ and two alkanes, which it binds too weakly or not at all. In rev-vdW-DF2, 7 differences between them of over 0.2 eV (0.61 on average) were 25% off, and 100% had the right sign. So rev-vdW-DF2 missed our pass mark (0.2 eV and 25%, with differences under 50% off and 85% right in sign). Trends between faces are barely tested. No measured case had a halogen, a precursor or a large ligand, or was on Mo or a compound.", "In all 26 whole reactions that were checked against tabulated enthalpies (of metal halides, carbonyls and RuO₄), all four methods put the way from the gaseous precursor to the film too far uphill, by a mean 1.6 to 1.9 eV a molecule (47% to 57% of the mean size). Their spread doesn't show this error, and how it's shared among the steps is unknown.", "A random 75 early fragments were searched again, about three times as hard and from another seed. In rev-vdW-DF2 that found a state over 0.1 eV lower (3% of a mean formation energy) in 6 of them, by at most 0.8 eV. The larger ones among them had had about 50 to 65 starts on PET-MAD, where later ones have 112."], "first_starts_that_became_something_else_on_PET-MAD": {"IrH(cyclo[CCH2CH2CHCHCH2CH2CH])*": 5, "Ir([CH]1[CH2][CH2][CH]2[CH][CH2][CH2][CH]12)*": 4, "Ir(cyclo[CH2CH2CHCHCH2CHCHCH])* + H*": 4, "Ir(cyclo[CCH2CH2CHCHCH2CH2CH])* + H*": 2, "others": 1}, "formation_energy_eV": {"reaction": "Ir(solid) + 8 CH4(g) → Ir(cod)* + 10 H2(g)", "rev-vdW-DF2": 5.3, "r²SCAN+rVV10": 5.85, "optB88-vdW": 5.29, "RPBE": 8.0, "range": "2.71 eV, 44% of their mean size (0.56 eV without RPBE)", "signs": "agree"}, "in_rev-vdW-DF2": {"bonded": "Ir to 5 Ir", "bonds_to_the_slab_Å": {"Ir1–Ir(s)": [2.63, 2.65, 2.75, 2.76, 2.77]}, "own_bonds_Å": {"Ir1–C2": 2.18, "Ir1–C4": 2.2, "C2–C4": 1.43, "C4–C6": 1.52, "C6–C9": 1.54, "Ir1–C12": 2.21, "C9–C12": 1.51, "Ir1–C14": 2.19, "C12–C14": 1.42, "C14–C16": 1.52, "C2–C19": 1.51, "C16–C19": 1.54}, "bader_charge_e": 0.23, "bader_charges_e": {"Ir1": 0.24, "C2": -0.08, "C4": -0.11, "C6": 0.06, "C9": 0.05, "C12": -0.09, "C14": -0.09, "C16": 0.05, "C19": 0.05}, "work_function_eV": {"clean": 5.53, "with_it": 4.47}, "d_band_centre_of_the_bonded_atoms_when_clean_eV": -2.1, "largest_move_of_a_slab_atom_Å": 0.06, "wavenumbers_cm-1": "44 53 62 96 101 113 171 177 237 238 294 323 362 435 455 488 537 663 679 774 785 814 824 842 848 873 954 958 975 980 993 1049 1073 1141 1155 1164 1192 1212 1223 1276 1282 1309 1315 1330 1344 1400 1414 1426 1433 1441 1460 2836 2889 2896 2919 2939 2946 2951 2957 2963 2982 2983 2989", "poses_and_their_eV_above_it_on_the_structures_mesh": [["Ir to 5 Ir", 0.0], ["Ir to 5 Ir; C to 1 Ir (×2); H to 1 Ir", 0.14], ["Ir to 5 Ir; C to 1 Ir", 0.35]], "structure_Å": "Ir1 0.00 0.00 0.90; C2 1.59 -0.51 2.30; H3 2.41 -0.99 1.74; C4 0.46 -1.33 2.60; H5 0.56 -2.38 2.26; C6 -0.46 -1.14 3.80; H7 0.12 -0.71 4.63; H8 -0.79 -2.13 4.14; C9 -1.68 -0.27 3.48; H10 -2.07 0.21 4.39; H11 -2.50 -0.92 3.10; C12 -1.40 0.77 2.42; H13 -2.30 1.18 1.94; C14 -0.24 1.59 2.39; H15 -0.35 2.52 1.82; C16 0.84 1.62 3.46; H17 0.40 1.36 4.44; H18 1.21 2.65 3.55; C19 2.01 0.69 3.11; H20 2.75 1.25 2.51; H21 2.55 0.37 4.03; Ir(s) 1.12 -0.81 -1.35; Ir(s) -1.02 0.94 -1.33; Ir(s) 1.45 1.76 -0.66; Ir(s) -2.47 -0.88 0.02; Ir(s) -0.35 -2.59 0.03"}, "run_times": ["a search for a fragment's poses with the learned potential PET-MAD (93 atoms): 795 s on 16 vCPUs (AMD EPYC).", "relaxations with a learned potential, and not DFT (93 atoms): 30 s on one shared H100.", "rev-vdW-DF2 relaxation of a slab, 6 runs (72 to 93 atoms): 37 to 935 s each on 16 vCPUs (AMD EPYC, Intel Xeon).", "rev-vdW-DF2 single point on a slab, with a search for lower electronic states, 3 runs (72 to 93 atoms): 43 to 920 s each on 16 vCPUs (AMD EPYC, Intel Xeon).", "r²SCAN+rVV10 single point on a slab, with a search for lower electronic states, 2 runs (72 to 93 atoms): 302 to 440 s each on 16 vCPUs (AMD EPYC, Intel Xeon).", "optB88-vdW single point on a slab, with a search for lower electronic states, 2 runs (72 to 93 atoms): 76 to 191 s each on 16 vCPUs (AMD EPYC, Intel Xeon).", "RPBE single point on a slab, with a search for lower electronic states, 2 runs (72 to 93 atoms): 53 to 59 s each on 16 vCPUs (AMD EPYC).", "rev-vdW-DF2 force constants of an adsorbate by finite differences in the DFT code, 4 runs (93 atoms): 649 to 1,148 s each on 16 vCPUs (AMD EPYC)."]}